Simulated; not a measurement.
{"series": "Responses to fields and strains: HfO2 with 2n Ho on cation sites and n anion vacancies, in a cell of 32 formula units, stress-free", "what_changes": "the number n", "about": "These values are gathered from the members' own records, and the series may have further members that aren't given here. A pair of members is compared in the methods that have both. The methods disagree on it if two put it in opposite orders, each by more than any stated margin, and it's otherwise too close to tell if one is within that margin. Signs are counted likewise. A percentage is null where the mean size is within the margin. Agreement between methods doesn't show that they're right.", "quantities": [{"quantity": "the polar phase's mean static permittivity", "methods_and_checks": ["DFT, for one domain at 0 K, from structures that the learned potential PET-MAD proposed. Each functional has its own relaxations. Against measurements, the static permittivity of stress-free cells in r²SCAN+rVV10 had errors of −31 to +145% (8 values) in HfO2 and its alloys and −11 to +27% (6 values) in ZrO2 and its alloys."], "members": [{"member": "n = 0 (Hf32O64)", "r²SCAN+rVV10": 20.9, "r²SCAN": 21.6, "PBEsol": 22.3, "LDA": 21.1, "HSE06": 20.8}, {"member": "n = 1 (Hf30Ho2O63)", "r²SCAN+rVV10": 21.0, "r²SCAN": 21.7, "PBEsol": 22.3, "LDA": 21.2, "HSE06": 20.9}, {"member": "n = 2 (Hf28Ho4O62)", "r²SCAN+rVV10": 21.9, "r²SCAN": 22.2, "PBEsol": 23.5, "LDA": 22.6, "HSE06": 21.7}, {"member": "n = 3 (Hf26Ho6O61)", "note": "In every method the polar cell lies 40 to 42% of the way from the pure phase to the tetragonal phase, so its piezoelectric constants can be far from an undistorted one's.", "r²SCAN+rVV10": 24.6, "r²SCAN": 24.8, "PBEsol": 27.4, "HSE06": 24.1}], "agreement": {"margin": 0.2, "all methods": {"on_each_member's_sign": {"agree": 4, "disagree": 0}, "on_each_pair's_order": {"agree": 5, "disagree": 0, "too_close_to_tell": 1}}, "r²SCAN against r²SCAN+rVV10": {"on_each_member's_sign": {"agree": 4, "disagree": 0}, "on_each_pair's_order": {"agree": 5, "disagree": 0, "too_close_to_tell": 1}, "mean_difference": 0.475, "mean_absolute_difference_as_percent_of_the_mean_size": 2.1, "mean_absolute_difference_in_changes_between_members_as_percent_of_their_mean_size": 15.8}, "PBEsol against r²SCAN+rVV10": {"on_each_member's_sign": {"agree": 4, "disagree": 0}, "on_each_pair's_order": {"agree": 5, "disagree": 0, "too_close_to_tell": 1}, "mean_difference": 1.78, "mean_absolute_difference_as_percent_of_the_mean_size": 8.0, "mean_absolute_difference_in_changes_between_members_as_percent_of_their_mean_size": 39.2}, "HSE06 against r²SCAN+rVV10": {"on_each_member's_sign": {"agree": 4, "disagree": 0}, "on_each_pair's_order": {"agree": 5, "disagree": 0, "too_close_to_tell": 1}, "mean_difference": -0.225, "mean_absolute_difference_as_percent_of_the_mean_size": 1.0, "mean_absolute_difference_in_changes_between_members_as_percent_of_their_mean_size": 10.8}, "LDA against r²SCAN+rVV10": {"on_each_member's_sign": {"agree": 3, "disagree": 0}, "on_each_pair's_order": {"agree": 2, "disagree": 0, "too_close_to_tell": 1}, "mean_difference": 0.367, "mean_absolute_difference_as_percent_of_the_mean_size": 1.7, "mean_absolute_difference_in_changes_between_members_as_percent_of_their_mean_size": 50.0}}}, {"quantity": "the polar phase's e33, in C/m²", "methods_and_checks": ["DFT, for one domain at 0 K, from structures that the learned potential PET-MAD proposed. Each functional has its own relaxations. Signs are for an axis along the polarisation, as counted from the fluorite structure. This quantity wasn't checked against measurements in HfO2 or ZrO2."], "members": [{"member": "n = 0 (Hf32O64)", "r²SCAN+rVV10": -1.4, "r²SCAN": -1.27, "PBEsol": -1.34, "LDA": -1.47, "HSE06": -1.3}, {"member": "n = 1 (Hf30Ho2O63)", "r²SCAN+rVV10": -1.35, "r²SCAN": -1.22, "PBEsol": -1.27, "LDA": -1.4, "HSE06": -1.21}, {"member": "n = 2 (Hf28Ho4O62)", "r²SCAN": -0.68, "PBEsol": -0.62, "LDA": -0.8, "HSE06": -0.62}, {"member": "n = 3 (Hf26Ho6O61)", "note": "In every method the polar cell lies 40 to 42% of the way from the pure phase to the tetragonal phase, so its piezoelectric constants can be far from an undistorted one's.", "r²SCAN": -0.13, "PBEsol": 0.06, "HSE06": -0.1}]}, {"quantity": "the polar phase's d33 with its plane clamped, in pm/V", "methods_and_checks": ["DFT, for one domain at 0 K, from structures that the learned potential PET-MAD proposed. Each functional has its own relaxations. Signs are for an axis along the polarisation, as counted from the fluorite structure. This quantity wasn't checked against measurements in HfO2 or ZrO2."], "members": [{"member": "n = 0 (Hf32O64)", "r²SCAN+rVV10": -3.42, "r²SCAN": -3.1, "PBEsol": -3.42, "LDA": -3.64, "HSE06": -3.11}, {"member": "n = 1 (Hf30Ho2O63)", "r²SCAN+rVV10": -3.46, "r²SCAN": -3.1, "PBEsol": -3.38, "LDA": -3.61, "HSE06": -3.04}, {"member": "n = 2 (Hf28Ho4O62)", "r²SCAN": -1.63, "PBEsol": -1.35, "LDA": -1.84, "HSE06": -1.39}, {"member": "n = 3 (Hf26Ho6O61)", "note": "In every method the polar cell lies 40 to 42% of the way from the pure phase to the tetragonal phase, so its piezoelectric constants can be far from an undistorted one's.", "r²SCAN": -0.35, "PBEsol": 0.15, "HSE06": -0.25}]}, {"quantity": "the tetragonal phase's mean static permittivity", "methods_and_checks": ["DFT, for one domain at 0 K, from structures that the learned potential PET-MAD proposed. Each functional has its own relaxations. Against measurements, the static permittivity of stress-free cells in r²SCAN+rVV10 had errors of −31 to +145% (8 values) in HfO2 and its alloys and −11 to +27% (6 values) in ZrO2 and its alloys."], "members": [{"member": "n = 0 (Hf32O64)", "r²SCAN+rVV10": 79.6, "r²SCAN": 122.1, "PBEsol": 85.4, "LDA": 56.2, "HSE06": 81.3}, {"member": "n = 1 (Hf30Ho2O63)", "note": "In r²SCAN and HSE06 the tetragonal cell has distorted with the cell's own period, and only 53 to 57% of the Hf and Zr that could have eight bonds keep them. That can halve its permittivity. The other methods are in a less distorted form. The tetragonal phase's ions don't respond linearly to fields of ±1 MV/cm in r²SCAN+rVV10, so its linear values may hold only for much smaller ones. The tetragonal phase's atoms moved further after its cell was relaxed, which leaves a stress of 0.6 GPa in r²SCAN.", "r²SCAN+rVV10": 58.3, "r²SCAN": 46.1, "PBEsol": 60.3, "LDA": 42.3, "HSE06": 37.4}, {"member": "n = 2 (Hf28Ho4O62)", "note": "In every method the tetragonal cell has distorted with the cell's own period, and only 57 to 71% of the Hf and Zr that could have eight bonds keep them. That can halve its permittivity. In r²SCAN+rVV10 the tetragonal cell would deform if it were wholly free, so its permittivity is only that of a held cell. The other methods weren't tested for that.", "PBEsol": 30.2, "LDA": 31.8, "HSE06": 35.5}, {"member": "n = 3 (Hf26Ho6O61)", "note": "In r²SCAN+rVV10 it's nearer to the cubic phase than to the tetragonal one. In every method the tetragonal cell has distorted with the cell's own period, and only 43 to 49% of the Hf and Zr that could have eight bonds keep them. That can halve its permittivity. The tetragonal phase's ions don't respond linearly to fields of ±1 MV/cm in r²SCAN+rVV10, so its linear values may hold only for much smaller ones.", "r²SCAN+rVV10": 28.8, "r²SCAN": 29.2, "PBEsol": 31.2, "LDA": 29.8, "HSE06": 27.9}]}, {"quantity": "the monoclinic phase's mean static permittivity", "methods_and_checks": ["DFT, for one domain at 0 K, from structures that the learned potential PET-MAD proposed. Each functional has its own relaxations. Against measurements, the static permittivity of stress-free cells in r²SCAN+rVV10 had errors of −31 to +145% (8 values) in HfO2 and its alloys and −11 to +27% (6 values) in ZrO2 and its alloys."], "members": [{"member": "n = 0 (Hf32O64)", "r²SCAN+rVV10": 17.3, "r²SCAN": 17.6, "PBEsol": 18.2, "LDA": 17.5, "HSE06": 17.0}, {"member": "n = 1 (Hf30Ho2O63)", "r²SCAN+rVV10": 17.0, "r²SCAN": 17.4, "PBEsol": 17.9, "LDA": 17.1, "HSE06": 16.8}, {"member": "n = 2 (Hf28Ho4O62)", "r²SCAN+rVV10": 17.1, "r²SCAN": 17.5, "PBEsol": 18.0, "LDA": 17.2, "HSE06": 16.8}, {"member": "n = 3 (Hf26Ho6O61)", "r²SCAN+rVV10": 16.6, "r²SCAN": 17.1, "PBEsol": 17.5, "LDA": 16.7, "HSE06": 16.5}], "agreement": {"margin": 0.2, "all methods": {"on_each_member's_sign": {"agree": 4, "disagree": 0}, "on_each_pair's_order": {"agree": 3, "disagree": 0, "too_close_to_tell": 3}}, "r²SCAN against r²SCAN+rVV10": {"on_each_member's_sign": {"agree": 4, "disagree": 0}, "on_each_pair's_order": {"agree": 3, "disagree": 0, "too_close_to_tell": 3}, "mean_difference": 0.4, "mean_absolute_difference_as_percent_of_the_mean_size": 2.4, "mean_absolute_difference_in_changes_between_members_as_percent_of_their_mean_size": 27.3}, "PBEsol against r²SCAN+rVV10": {"on_each_member's_sign": {"agree": 4, "disagree": 0}, "on_each_pair's_order": {"agree": 4, "disagree": 0, "too_close_to_tell": 2}, "mean_difference": 0.9, "mean_absolute_difference_as_percent_of_the_mean_size": 5.3, "mean_absolute_difference_in_changes_between_members_as_percent_of_their_mean_size": 0.0}, "LDA against r²SCAN+rVV10": {"on_each_member's_sign": {"agree": 4, "disagree": 0}, "on_each_pair's_order": {"agree": 4, "disagree": 0, "too_close_to_tell": 2}, "mean_difference": 0.125, "mean_absolute_difference_as_percent_of_the_mean_size": 0.7, "mean_absolute_difference_in_changes_between_members_as_percent_of_their_mean_size": 13.6}, "HSE06 against r²SCAN+rVV10": {"on_each_member's_sign": {"agree": 4, "disagree": 0}, "on_each_pair's_order": {"agree": 3, "disagree": 0, "too_close_to_tell": 3}, "mean_difference": -0.225, "mean_absolute_difference_as_percent_of_the_mean_size": 1.3, "mean_absolute_difference_in_changes_between_members_as_percent_of_their_mean_size": 31.8}}}]}